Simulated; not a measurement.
{"formula": "Mg5RhCu4", "space_group": "P4/mmm", "property": "orbital make-up of the electronic states", "method": {"name": "r²SCAN, with Löwdin's projections of the states", "program": "our DFT code", "known_error": "In our tests on 61 crystals, our DFT code and VASP agreed within 0.05 eV on a centre and 1 point on a share nine times in ten, but another choice of orbitals often changes a share by 10 to 60% of itself, and typically moves a centre by 0.1 eV, or by 0.3 for an early metal's d and 0.7 for a metal's p."}, "notes": ["Our DFT code projects the states on free atoms' orbitals, made orthogonal by Löwdin's method, and our own script averages over energy, so counts and shares are approximate.", "A shell's centre is the mean energy of the middle 80% of its filled states, over all its element's atoms, and its marks are the means around their 10% and 90% points. Its count includes its share of the bonds, so a formally empty shell has one too.", "Energies are from the Fermi level, and states are counted down to −12 eV. A shell may have gaps between its marks, so its centre is a mean and needn't be a level. Weight in a distant band can pull a mark far out, and the centre too.", "Densities of states are of both spins, and are converged to about 5%, except beside narrow peaks and in dips. Those at the Fermi level are averaged over about 0.1 eV, so beside a steep edge they take in its tail."], "caution": "Some of these results are doubtful; see the notes after them.", "structure": {"cell": {"a": 3.136, "c": 15.359}, "sites": [["Mg", "1a", 0, 0, 0], ["Mg", "2g", 0, 0, 0.2013], ["Mg", "2g", 0, 0, 0.4043], ["Rh", "1d", 0.5, 0.5, 0.5], ["Cu", "2h", 0.5, 0.5, 0.1013], ["Cu", "2h", 0.5, 0.5, 0.3031]], "relaxed_in": "r²SCAN", "starting_structure": "a calculated one from the Alexandria database"}, "values": {"filled_shells": {"Rh 4d": {"electrons_per_atom": 8.9, "centre_eV": -2.09, "lower_mark_eV": -3.6, "upper_mark_eV": -1.0}, "Cu 3d": {"electrons_per_atom": 9.9, "centre_eV": -3.17, "lower_mark_eV": -3.8, "upper_mark_eV": -2.6}}, "states_at_the_fermi_level_per_eV_per_atom": 0.29, "mean_states_per_eV_per_atom_in_ranges_from_the_fermi_level": {"−1.5 to 0 eV": 0.48, "−0.3 to 0 eV": 0.29, "0 to 0.3 eV": 0.3, "0 to 1.5 eV": 0.28}, "shares_at_the_fermi_level_percent": {"Rh 4d": 12, "Cu 3d": 8, "the rest": 80}, "states_at_the_fermi_level_per_eV_per_atom_of_its_element": {"Rh 4d": 0.36, "Cu 3d": 0.055}}, "ground_state": {"method": "r²SCAN", "program": "our DFT code", "energy_above_hull_meV_per_atom": 61, "magnetic_order": "none"}, "notes_on_the_results": {"notes": ["Within 1.5 eV of the Fermi level the density of states, per eV and atom and averaged over about 0.1 eV, is highest (0.81) at −1.25 eV. Within 1.5 eV of the Fermi level it is lowest (0.22) at +1.40 eV.", "The rest of the states lies in shells that aren't named, such as most elements' outer s, or in no orbital, as between the atoms. At the Fermi level it is so large that the named shells are a poor description. Most metals' empty p shells aren't projected on, so their neighbours' counts and shares take in part of that weight."]}, "run_times": {"this_property": ["Our DFT code, r²SCAN single point with density of states (10 atoms, 363 k-points, 2,205-point k-mesh for the density of states): 14 s on 16 vCPUs (AMD EPYC)."]}}